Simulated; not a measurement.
{"formula": "InAl4Sb5", "space_group": "Imm2", "property": "vacancy", "of": {"defect": "Sb vacancy", "site": ["Sb", "2b", 0, 0.5, 0.2244], "charge": 0}, "method": {"name": "r²SCAN+rVV10 supercell, relaxed in a fixed cell", "program": "dft", "known_error": "In 25 pure metals the vacancy's energy was 0.3 eV from the measured one on average and up to 1.1 eV off, and five vacancies other than O's in compounds with a gap were 0.2 to 1.1 eV too low; no alloy or metallic compound was checked, and of magnetic compounds only two oxides, whose O vacancies were 0.3 and 0.9 eV too high."}, "notes": ["It is in a supercell of 60 atoms that repeats every 13.2 Å.", "In the compound the chemical potential of Sb is at most its element's, and wherever it is lower, the vacancy costs less by as much.", "Only the neutral defect was calculated, though in a crystal with a gap a charged one may cost less.", "An element's sites are numbered in the order in which the structure lists them.", "The values leave out spin–orbit coupling.", "The remaining notes are on the crystal's structure and ground state.", "The gap in r²SCAN+rVV10 is typically 20 to 30% too narrow, by our tests.", "With spin–orbit coupling a gap in r²SCAN+rVV10 is usually too narrow, so it needn't be nearer the real one than the gap without."], "values": {"formation_energy_with_its_atom_put_in_its_element_eV": 3.05, "the_same_with_no_atom_moved_eV": 3.9, "element_as": "rhombohedral Sb (space group R-3m)", "change_of_net_moment_muB": null}, "structure": {"cell": {"a": 4.401, "b": 22.021, "c": 6.23}, "sites": [["In", "2a", 0, 0, 0], ["Al", "4d", 0, 0.2021, 0.0005], ["Al", "4d", 0, 0.3975, 0.9989], ["Sb", "2b", 0, 0.5, 0.2244], ["Sb", "4d", 0, 0.1053, 0.2564], ["Sb", "4d", 0, 0.3, 0.2548]], "relaxed_in": "r²SCAN+rVV10", "starting_structure": "a calculated one, made by putting other elements into a structure from the Materials Project or the Crystallography Open Database and relaxing it with the learned potential PET-OMat"}, "ground_state": {"method": "r²SCAN+rVV10", "program": "dft", "energy_above_hull_meV_per_atom": 3, "magnetic_order": "none"}, "notes_on_the_results": {"notes": ["Of the sites that DFT relaxed, the cheapest is Sb1.", "Relaxing moves the nearest atoms: 2 Al by between 0.23 Å inwards and 0.38 Å outwards; 2 In by 0.43 to 1.02 Å inwards. The distances that shorten by 0.4 Å or more, to under 3.6 Å, are 1 In–In from 4.40 to 3.18 Å and 1 Al–In from 4.44 to 3.07 Å.", "It has a moment of 0.70 μB. This cell's electrons don't divide between the spins in whole numbers, as a lone defect's would, so its moment is unsure. The crystal's gap in r²SCAN+rVV10 is 1.28 eV, and the vacancy leaves 1.0 empty states in it, about 0.5 eV above the valence band (from 0.0 to 0.7 eV in this cell), and 2.0 empty states in it, about 0.9 eV above the valence band. Further empty levels lie down to about 0.2 eV under the conduction band, and its filled levels lie up to about 0.2 eV above the valence band, so any electrons that it frees lie there or lower.", "A learned potential (PET-OMat) gave DFT its first guesses, and found no other low minimum by pushing the atoms around this vacancy. DFT also started from the undistorted crystal, and that gave the form that counts. Also relaxed: Sb1 from its first guess, 0.05 eV higher (its largest move is In's 0.84 Å and its shortest new contact is Al–In at 3.29 Å); Sb2, 0.48 eV higher (its largest move is In's 1.26 Å, its shortest new contact is Al–In at 3.10 Å and its highest filled level lies about 0.3 eV above the valence band); Sb3 from its first guess, 0.96 eV higher (its largest move is Al's 0.70 Å and its shortest new contact is Al–Al at 2.92 Å); Sb3 from the undistorted crystal, 0.98 eV higher."]}, "run_times": {"this_property": ["The learned potential PET-OMat, relaxations of a supercell with a vacancy (59 atoms, 3 defect positions): 34 s on 16 vCPUs (Intel Xeon).", "r²SCAN+rVV10 relaxation in a fixed cell, 15 runs (4 k-points): from 24 s (60 atoms, 5 steps) to 2.0 min (59 atoms, 19 steps) on 16 vCPUs (AMD EPYC), summing to 15 min.", "r²SCAN+rVV10 single point, 21 runs (59 atoms, spin-polarised): from 29 s to 66 s (both of those: 4 k-points) on 16 vCPUs (AMD EPYC), summing to 14 min.", "r²SCAN+rVV10 single point, 2 runs (10 atoms): 10 s (24 k-points) and 15 s (48 k-points) on 4 vCPUs (AMD EPYC).", "Together these used 7.9 vCPU-hours.", "Its runs, timed or not, include those on the perfect crystal, but not any shared ones behind its element's energy."]}}